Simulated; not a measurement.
{"formula": "TaOF3", "space_group": "Cmcm", "property": "band gap", "method": {"name": "HSE06, without phonons or spin–orbit coupling, but for the values that name the coupling", "program": "dft"}, "notes": ["The change that spin–orbit coupling makes to the gap is from HSE06 made self-consistent with it.", "Coordinates of k are in the reciprocal axes of the conventional cell."], "values": {"band_gap_eV": 4.85, "gap_type": "direct", "valence_top_at": "zone-boundary point k = (1, 0, 0)", "conduction_bottom_at": "zone-boundary point k = (1, 0, 0)", "least_direct_gap_eV": 4.85, "band_gap_with_spin_orbit_eV": 4.82, "least_direct_gap_with_spin_orbit_eV": 4.82}, "structure": {"cell": {"a": 8.191, "b": 5.57, "c": 5.6}, "sites": [["Ta", "4c", 0, 0.2239, 0.25], ["O", "4a", 0, 0, 0], ["F", "4b", 0, 0.5, 0], ["F", "8g", 0.2245, 0.2899, 0.25]], "relaxed_in": "r²SCAN+rVV10", "starting_structure": "a calculated one from the Open Quantum Materials Database"}, "ground_state": {"method": "r²SCAN+rVV10", "program": "dft", "energy_above_hull_meV_per_atom": 0, "band_gap_eV": 3.78, "band_gap_with_spin_orbit_eV": 3.74, "magnetic_order": "none"}, "notes_on_the_results": {"on_the_method": {"known_error": "In our tests on 35 oxides of early transition metals to which it gave over 4 eV, HSE06's gap was always wider than the measured one, mostly an edge of absorption, by 1.0 eV on average."}}, "run_times": {"this_property": ["HSE06 single point, 2 runs (10 atoms): 6 s (36 k-points) and 7 s (48 k-points) on 16 vCPUs (AMD EPYC).", "HSE06+SOC single point (10 atoms, 36 k-points): 21 s on 16 vCPUs (AMD EPYC).", "Together these used 9.1 vCPU-minutes."]}}